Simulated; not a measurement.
{"formula": "C4H6BCrF5N2", "space_group": "C2/c", "property": "surface energy and band edges", "of": {"face": "(2 0 -1)", "terminations": ["H (out of CH2), with C at 1.08 Å, CH (out of CH2) at 1.41 Å, H at 1.57 Å, N at 1.75 Å, H (out of CH2) at 2.26 Å, CrF (out of CrF2) at 2.98 Å, C at 3.34 Å, CH (out of CH2) at 3.68 Å and H at 3.84 Å beneath it as cut", "H (out of CH2), with F (out of CrF2) at 0.72 Å, C at 1.08 Å, CH (out of CH2) at 1.41 Å, H at 1.57 Å, F at 1.66 Å, N at 1.75 Å, BF at 1.85 Å, F at 2.04 Å, H (out of CH2) at 2.26 Å, CrF2 at 2.98 Å, C at 3.34 Å, CH (out of CH2) at 3.68 Å and H at 3.84 Å beneath it as cut"]}, "method": {"name": "r²SCAN+rVV10 on a slab", "program": "dft"}, "notes": ["The cut isn't flat, but goes round some atoms.", "The cut breaks 2.2 Cr–F (1.95 to 2.44 Å) bonds per nm², for the two new faces together.", "The slab's two sides differ, so its energy and stress are their means, and any pair of numbers is in the order of the terminations.", "The slab is bare and stoichiometric. A learned potential (PET-OMat) chose its cut.", "The remaining notes are on the crystal's structure and ground state.", "Without a U, the gap in r²SCAN+rVV10 of a compound with moments on an open d shell can be several times too narrow.", "r²SCAN+rVV10 can choose the wrong magnetic order, or give one to a crystal that really has none."], "caution": "Some of these results are doubtful; see the notes after them.", "structure": {"cell": {"a": 11.542, "b": 9.941, "c": 7.103, "beta": 91.32}, "sites": [["Cr", "4a", 0, 0, 0], ["B", "4e", 0, 0.3082, 0.25], ["C", "8f", 0.1668, 0.3239, 0.7541], ["C", "8f", 0.2423, 0.1089, 0.1421], ["N", "8f", 0.1666, 0.0581, 0.061], ["H", "8f", 0.0928, 0.3092, 0.8444], ["H", "8f", 0.141, 0.3844, 0.6323], ["H", "8f", 0.1985, 0.2261, 0.7082], ["F", "4e", 0, 0.9201, 0.25], ["F", "8f", 0.0503, 0.2247, 0.3918], ["F", "8f", 0.0865, 0.3867, 0.1732]], "relaxed_in": "r²SCAN+rVV10", "starting_structure": "a calculated one from the Open Quantum Materials Database", "slab": {"atoms": 190, "thickness_A": 22.6, "surface_cell": {"a": 9.94, "b": 10.32, "gamma": 118.8}}}, "values": {"mean_surface_energy_J_per_m2": null, "ionisation_energy_eV": null, "electron_affinity_eV": null}, "ground_state": {"method": "r²SCAN+rVV10", "program": "dft", "energy_above_hull_meV_per_atom": 231, "magnetic_order": "antiferromagnetic"}, "notes_on_the_results": {"notes": ["As cut, the slab has an electric field inside, from a polar cut or from charge that passes between its sides, and it wasn't relaxed. Another termination of this face needn't have one. Such a field tilts a slab's levels, and makes its energy depend on its thickness. So its figures are unreliable, and none is given as a value."], "on_the_method": {"known_error": "None applies, since it gives no value."}}, "run_times": {"this_property": ["The learned potential PET-OMat, first guess at the structure, which DFT may not use (38 atoms): 11 s on 4 vCPUs (Intel Xeon).", "The learned potential PET-OMat, screening and relaxations of candidate slabs, 7 runs: from 8 s (at most 96 atoms) to 14 min (at most 200 atoms, 10 faces) on 16 vCPUs, summing to 37 min.", "r²SCAN+rVV10 single point, 11 runs (spin-polarised): from 18 s (38 atoms, 36 k-points) to 8.9 min (228 atoms, 6 k-points, cell with vacuum) on 16 vCPUs (Intel Xeon), summing to 35 min.", "r²SCAN+rVV10 single point (190 atoms, 36 k-points, spin-polarised, cell with vacuum): 19 min on 32 vCPUs (Intel Xeon).", "r²SCAN+rVV10 relaxation in a fixed cell, 4 runs (spin-polarised, cell with vacuum): from 4.0 min (76 atoms, 9 k-points, 9 steps) to 14 min (228 atoms, 3 k-points, 13 steps) on 16 vCPUs (Intel Xeon), summing to 38 min.", "r²SCAN+rVV10 single point with band energies, 3 runs (spin-polarised): from 13 s (38 atoms, 3×3×3 k-mesh, bands at 1 k-point) to 15 min (228 atoms, 6 k-points, bands at 17 k-points, cell with vacuum) on 16 vCPUs (Intel Xeon), summing to 18 min.", "HSE06 single point with band energies (38 atoms, 3×3×3 k-mesh, bands at 4 k-points, spin-polarised): 2.0 min on 16 vCPUs (Intel Xeon).", "Together these used 45 vCPU-hours.", "These runs were for 3 cuts of its faces together."]}}